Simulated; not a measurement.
{"formula": "C18H20O8P2Pb", "space_group": "C2", "property": "spin–orbit splittings at the band edges", "method": {"name": "r²SCAN with spin–orbit coupling", "program": "dft", "known_error": "In our tests on 11 semiconductors with no atom heavier than tellurium, r²SCAN's split-off energies were typically 5% under the measured ones (in Carrier and Wei, arXiv:cond-mat/0403409), while its gaps are usually too narrow, and its spin splittings have had only one test against measurement (Sakano et al., arXiv:1205.3005)."}, "notes": ["The bands, and so the gap, were made self-consistent with spin–orbit coupling, with no atom moved.", "Coordinates of k are in the reciprocal axes of the conventional cell.", "The remaining notes are on the crystal's structure and ground state.", "The gap in r²SCAN+rVV10 is typically 20 to 30% too narrow, by our tests."], "structure": {"cell": {"a": 22.373, "b": 8.445, "c": 5.094, "beta": 99.48}, "sites": [["Pb", "2a", 0, 0.0107, 0], ["H", "4c", 0.0296, 0.6281, 0.3354], ["H", "4c", 0.055, 0.4945, 0.7915], ["H", "4c", 0.0841, 0.1065, 0.5621], ["H", "4c", 0.1053, 0.6154, 0.2972], ["H", "4c", 0.1308, 0.4837, 0.7545], ["H", "4c", 0.1527, 0.3311, 0.1583], ["H", "4c", 0.1788, 0.6815, 0.0515], ["H", "4c", 0.1798, 0.9749, 0.3634], ["H", "4c", 0.2089, 0.4839, 0.5423], ["H", "4c", 0.2094, 0.1824, 0.8635], ["C", "4c", 0.0727, 0.3282, 0.5088], ["C", "4c", 0.0756, 0.6244, 0.4471], ["C", "4c", 0.0848, 0.4864, 0.6414], ["C", "4c", 0.1717, 0.826, 0.6988], ["C", "4c", 0.2034, 0.745, 0.918], ["C", "4c", 0.204, 0.9115, 0.5335], ["C", "4c", 0.2018, 0.3313, 0.1986], ["C", "4c", 0.2331, 0.4153, 0.4134], ["C", "4c", 0.2337, 0.2463, 0.0324], ["P", "4c", 0.0904, 0.8119, 0.6152], ["O", "4c", 0.0468, 0.3102, 0.2803], ["O", "4c", 0.0622, 0.8104, 0.8672], ["O", "4c", 0.0692, 0.9472, 0.4236], ["O", "4c", 0.0931, 0.2089, 0.667]], "relaxed_in": "r²SCAN+rVV10", "starting_structure": "a measured one from the Crystallography Open Database"}, "values": {"r²SCAN_gap_without_the_coupling_eV": 4.38, "r²SCAN_gap_with_the_coupling_eV": 4.36, "valence_top_at": "near k = (0.17, 0.5, 0)", "conduction_bottom_at": "near k = (0.33, 0, 0.42)", "valence_spin_splitting_meV": 0, "valence_spin_splitting_coefficient_α_eV_Å": "under 0.05", "conduction_spin_splitting_meV": 2}, "ground_state": {"method": "r²SCAN+rVV10", "program": "dft", "energy_above_hull_meV_per_atom": 160, "magnetic_order": "none"}, "notes_on_the_results": {"notes": ["Without the coupling, neither edge is a threefold level that lies clear of the other bands, so no split-off energy is given.", "Spins at the valence edge: the band's two branches lie within 1 meV of each other. Near the zone-boundary point k = (0.5, 0.5, 0) they have no splitting that is linear in k, or one with a coefficient under 0.05 eV Å. The fit gives about 0.032, which is too small to be resolved here.", "Spins at the conduction edge: the band's two branches lie 2.4 meV apart. The edge lies 0.129 Å⁻¹ from the zone-boundary point k = (0, 0, 0.5), where time reversal makes them meet, and 34 meV lower than the band there. That is more than the splitting, so the edge has been moved by something else, and no linear coefficient describes it. Close to that point the band's branches part by 2αk, with α of 0.08 eV Å roughly along [0 0 1] and next to nothing across it, which doesn't count as the edge's."]}, "run_times": {"this_property": ["r²SCAN single point, 2 runs (49 atoms): 12 s (25 k-points) and 20 s (96 k-points) on 16 vCPUs (AMD EPYC).", "r²SCAN single point with band energies, 3 runs (49 atoms, 25 k-points): from 19 s (bands at 26 k-points) to 30 s (bands at 69 k-points) on 16 vCPUs (AMD EPYC), summing to 75 s.", "r²SCAN+SOC single point with band energies (49 atoms, 25 k-points, with a search for the band edges over many further k-points): 1.7 min on 16 vCPUs (AMD EPYC).", "Together these used 56 vCPU-minutes."]}}